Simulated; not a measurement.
{"formula": "HfBi", "space_group": "Pmmn", "property": "electric field gradients and quadrupole couplings", "method": {"name": "r²SCAN+rVV10", "program": "dft", "known_error": "In our tests on 74 crystals, 83 quadrupole couplings of various elements lay typically 10% from the measured ones, and within 25% four times in five, though small ones can be far off."}, "notes": ["The gradients are for atoms at rest. Vzz is the tensor's principal value of largest size. A coupling is the size of eQVzz/h, for the isotope's tabulated quadrupole moment Q (Stone, IAEA, INDC(NDS)-0833, 2021, and for Bi arXiv:2503.19488). The gradients are calculated with harder PAW data than usual, which can change the gradients at elements other than Bi by about a tenth.", "Spin–orbit coupling is left out, which can move the gradients at and beside Hf and Bi. In our tests it moved some heavy elements' by next to nothing, and Bi's in Bi₂Se₃ by over half."], "caution": "Some of these results are doubtful; see the notes after them.", "values": {"sites": {"Hf": {"Vzz_1e21_V_per_m2": 15.7, "asymmetry": 0.96, "isotope": "177Hf", "quadrupole_coupling_size_MHz": 1275, "highest_NQR_line_MHz": 246}, "Bi": {"Vzz_1e21_V_per_m2": -39.9, "asymmetry": 0.83, "Vzz_axis": "along b", "isotope": "209Bi", "quadrupole_coupling_size_MHz": 407, "highest_NQR_line_MHz": 63.9}}}, "structure": {"origin_choice": 2, "cell": {"a": 3.41, "b": 4.008, "c": 7.862}, "sites": [["Hf", "2a", 0.25, 0.25, 0.1072], ["Bi", "2a", 0.25, 0.25, 0.6979]], "relaxed_in": "r²SCAN+rVV10", "starting_structure": "a calculated one from the Alexandria database"}, "ground_state": {"method": "r²SCAN+rVV10", "program": "dft", "energy_above_hull_meV_per_atom": 30, "magnetic_order": "none"}, "notes_on_the_results": {"notes": ["By Löwdin's projections, Bi's p orbital along the axis of Vzz holds 1.24 electrons, and the two across it 1.08 each on average. These counts move charge from anions to cations, so they compare only between sites with like neighbours, and to about 0.03 electron. In our tests an imbalance of under 0.2 electron followed the gradient poorly.", "At Hf, a coarser mesh of k-points may change the gradient by up to a quarter, or by 0.04 × 10²¹ V/m² where it is small.", "Where the asymmetry is near 1, Vzz's sign and axis say little.", "The remaining notes are on the crystal's structure and ground state.", "The crystal lies 30 meV per atom above another structure of this formula, one from the Materials Project in space group Cmcm."]}, "run_times": {"this_property": ["r²SCAN+rVV10 single point with electric field gradients, 2 runs (4 atoms, 800 eV cutoff): 51 s (3,744 k-points) and 99 s (9,200 k-points) on 16 vCPUs (AMD EPYC).", "r²SCAN+rVV10 single point (4 atoms, 2,016 k-points): 11 s on 16 vCPUs (AMD EPYC).", "Together these used 43 vCPU-minutes."]}}